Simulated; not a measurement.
{"material": "amorphous Hf₇₈W₂₂ oxide", "nominal_atomic_percent": {"Hf": 24.22, "O": 68.94, "W": 6.83}, "how_its_cells_were_made": "The learned potential PET-MAD-S 1.6 cooled 6 melts of about 102 atoms (starting temperature 4200 to 4500 K) at 92 to 99 K/ps, with its pressure corrected to DFT's, to 45% of their starting temperature, and then to 300 K in a few ps. VASP, in r²SCAN+rVV10 without spin, then relaxed each glass's atoms and volume at 0 K. Springs kept the hot anions from pairing. So fast a quench leaves more disorder than a real glass has, and the composition may really crystallise or unmix.", "cell": "Number 4 of 6. One cell's values scatter about the glass's.", "atoms_in_the_cell": {"Hf": 25, "O": 71, "W": 7}, "structure": {"method": "A learned potential's quench, last relaxed in r²SCAN+rVV10 by our DFT code.", "cubic_cell_side_angstrom": 11.321, "positions_angstrom": {"Hf": [[1.54, 8.71, 5.84], [6.89, 10.36, 7.13], [9.62, 3.92, 3.43], [8.89, 8.28, 1.62], [2.72, 1.6, 1.05], [10.81, 7.0, 3.83], [10.41, 6.2, 0.2], [10.9, 3.14, 0.47], [3.02, 5.82, 7.63], [8.84, 5.57, 8.09], [6.06, 2.75, 2.59], [6.58, 6.92, 6.36], [7.15, 6.0, 2.84], [11.0, 0.88, 9.39], [4.72, 4.64, 0.01], [9.99, 8.99, 7.44], [2.45, 2.86, 9.35], [9.0, 0.62, 1.83], [7.23, 2.91, 5.72], [5.9, 4.37, 8.25], [1.33, 0.56, 6.51], [8.89, 10.07, 10.43], [7.87, 9.51, 4.15], [3.72, 10.77, 9.4], [9.48, 0.73, 5.63]], "O": [[8.65, 7.31, 7.05], [3.93, 1.65, 8.79], [8.26, 9.75, 8.46], [3.13, 1.71, 5.99], [6.21, 6.42, 4.52], [9.96, 0.45, 11.24], [3.38, 0.29, 11.1], [10.69, 7.41, 1.88], [9.33, 5.81, 9.88], [11.11, 4.75, 4.62], [7.71, 1.01, 6.57], [8.49, 0.08, 3.79], [7.7, 1.01, 9.99], [8.25, 10.18, 1.13], [5.94, 2.28, 4.48], [7.16, 8.61, 10.56], [2.0, 9.59, 9.56], [6.69, 8.93, 5.64], [3.26, 5.51, 1.17], [0.3, 4.7, 10.88], [5.94, 8.37, 7.88], [10.4, 4.74, 1.74], [5.23, 6.45, 10.66], [5.4, 0.02, 5.87], [1.42, 1.31, 8.46], [5.88, 4.65, 1.66], [1.34, 6.15, 3.19], [2.06, 0.14, 2.4], [9.05, 5.98, 3.75], [8.71, 3.28, 0.33], [6.3, 3.6, 10.26], [9.65, 8.39, 11.04], [5.61, 2.67, 7.11], [1.03, 8.79, 3.67], [3.31, 3.19, 11.13], [2.13, 10.53, 5.04], [3.11, 11.0, 7.42], [11.12, 7.74, 5.75], [10.16, 2.24, 2.33], [7.16, 8.18, 2.78], [8.98, 10.04, 5.98], [5.51, 11.11, 8.38], [9.53, 8.64, 3.68], [6.83, 6.18, 8.68], [10.78, 10.68, 2.38], [4.3, 2.16, 1.98], [7.25, 1.52, 1.71], [1.03, 1.92, 10.86], [10.53, 10.24, 9.19], [2.62, 6.58, 9.48], [7.96, 3.6, 8.42], [9.19, 2.67, 5.11], [1.71, 4.16, 7.94], [11.25, 7.61, 8.46], [10.58, 0.86, 7.3], [0.5, 9.94, 6.93], [4.88, 5.82, 7.01], [1.9, 5.55, 5.91], [2.52, 7.78, 7.29], [0.78, 2.6, 5.94], [9.96, 2.58, 9.66], [4.57, 9.0, 10.0], [1.43, 3.25, 1.89], [8.31, 6.44, 1.14], [7.27, 4.86, 6.5], [0.02, 0.4, 4.7], [10.49, 4.72, 7.26], [4.03, 4.43, 9.04], [3.4, 4.32, 3.7], [7.6, 3.99, 3.47], [0.76, 7.51, 11.05]], "W": [[2.28, 4.8, 2.5], [1.39, 7.91, 9.48], [8.05, 2.72, 10.09], [0.59, 4.31, 6.25], [4.45, 1.07, 6.96], [0.88, 10.61, 3.42], [5.9, 7.83, 9.66]]}}, "density": {"method": "The volume that VASP's r²SCAN+rVV10 gave after the learned potential's quench.", "known_error": "It was 4% from the measured density (root mean square) in 45 oxide glasses and dense films.", "g_per_cm3": 7.88}, "thermal_conductivity": {"method": "Calculated by the harmonic theory of Allen and Feldman, in r²SCAN+rVV10 without spin, by our plane-wave PAW DFT code. That relaxed the cell's atoms again at its volume, to 0.003 eV/Å, and found its force constants by perturbation theory, at 500 eV and Γ. They were interpolated to 4×4×4 wavevectors, with the long-ranged forces of the Born charges. A mode's diffusivity sums its couplings to the others by the heat flux, and we gave that sum's delta function a Gaussian's standard deviation of 1.1 meV, which is four spacings of the lower half of the modes. The modes have Bose–Einstein statistics, and the structure is frozen at every temperature. Anharmonicity, the long free paths of sound waves, any electrons' heat and a film's interfaces are left out.", "known_error": "It usually reads low, and it failed its check on films. For about 55 bulk oxide glasses at room temperature, it gave a median 0.8 of the measured value, and 0.65 to 1.1 for eight in ten. About a quarter of those were measured as diffusivities, which we multiplied by our own heat capacities. For 19 oxide and nitride films the median was 0.8 too, but that range was 0.5 to 1.6, and it predicted the changes between one laboratory's films no better than assuming none. In–Zn and In–Ga–Zn oxides read 0.45 to 0.75, and no oxide of Hf or Zr could be checked. Other temperatures are nearly unchecked, and the cold values can be much lower still, as Si₃N₄'s was at 100 K.", "at_300_k_w_per_m_k": 0.65, "along_x_y_and_z_at_300_k_w_per_m_k": [0.65, 0.678, 0.622], "by_temperature_w_per_m_k": {"100 K": 0.334, "150 K": 0.448, "200 K": 0.535, "250 K": 0.601, "300 K": 0.65, "400 K": 0.715, "500 K": 0.752, "600 K": 0.776}}, "dielectric_response": {"method": "Perturbation theory in r²SCAN+rVV10 by our DFT code, on a shifted 2×2×2 mesh, with the ions' part from the harmonic modes at Γ. One soft mode can dominate that part in a cell.", "known_error": "These weren't themselves checked against measurements. In 356 oxide cells both constants were a median 2% above those of a method in VASP, whose static constant erred by about 25% against measured oxides. That one was 1.6 to 1.8 times too high for five of nine films with much La or Zr, and only 0.4 to 0.6 of the four highest measured constants, those of Nb₂O₅, SrTa₂O₆, LaLuO₃ and a bismuth borate.", "electronic_dielectric_constant": 3.92, "static_dielectric_constant": 14.2, "mean_born_charges_e": {"Hf": 4.98, "O": -2.27, "W": 5.24}}, "run_times": ["r²SCAN+rVV10 relaxation, perturbation theory with a field and Allen–Feldman sums in our DFT code (103 atoms): 968 s on 16 vCPUs (AMD EPYC)."]}